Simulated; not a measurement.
{"formula": "Rh2Se3", "space_group": "R-3c", "property": "Bader charges", "method": {"name": "r²SCAN, with Bader's analysis of the density", "program": "our DFT code", "known_error": "In our tests on over 100 crystals, our DFT code's and VASP's mean charges of an element differed by 0.01 e in the median, and by about 0.3 e at most, in perchlorates, where our DFT code's match a calculation with all the electrons."}, "notes": ["A Bader charge is not an oxidation state: in a salt it's usually smaller, and in an alloy it also counts how the atoms share the space.", "Our own script averages the atoms' charges, and gives any maximum of the density on a bond between two like atoms of a non-metal or metalloid to those atoms.", "Electrons between the atoms, as in an electride, count as an atom's unless the density has a maximum there."], "caution": "The crystal's structure or ground state is in some doubt; see the notes after the results.", "structure": {"cell": {"a": 6.299, "c": 16.584}, "sites": [["Rh", "12c", 0, 0, 0.1502], ["Se", "18e", 0.3005, 0, 0.25]], "relaxed_in": "r²SCAN", "starting_structure": "a calculated one from the Alexandria database"}, "values": {"mean_charges_e": {"Rh": 0.35, "Se": -0.23}, "mean_basin_volumes_Å3": {"Rh": 15.7, "Se": 21.2}}, "ground_state": {"method": "r²SCAN", "program": "our DFT code", "energy_above_hull_meV_per_atom": 5, "magnetic_order": "none"}, "notes_on_the_results": {"notes": ["The remaining notes are on the crystal's structure and ground state.", "The crystal lies 5 meV per atom above another structure of this formula, one from the Materials Project in space group Pbcn.", "The ground state's bands, in r²SCAN, touch or overlap only slightly, and that functional can close a real gap."]}, "run_times": {"this_property": ["Our DFT code, r²SCAN single point with Bader charges (10 atoms, 448 k-points): 22 s on 4 vCPUs (AMD EPYC)."]}}